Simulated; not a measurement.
{"formula": "Na2Pa2USe6", "space_group": "C2/m", "property": "band gap", "method": {"name": "HSE06, without phonons or spin–orbit coupling", "program": "dft", "known_error": "In our tests HSE06 left no gap in two magnets that are measured to have one of about 1 eV or more."}, "notes": ["The calculation keeps the crystal's symmetry, so it could miss a gap that needs orbitals or charges to order, or atoms to pair.", "The remaining notes are on the crystal's structure and ground state.", "Few compounds of Pa have been made, so a missing competing phase is likelier than usual.", "A partly filled 5f shell has several states in r²SCAN, and a calculation can end in one that is up to 0.1 eV per atom above the lowest, with another gap and another ranking of the magnetic orders.", "The ground state's moments on protactinium and uranium are the spins alone, without the orbital moments that spin–orbit coupling brings. The real moments on protactinium and uranium, and their order, may be quite different, or they may vanish.", "r²SCAN puts the filled 5f levels of protactinium and uranium too high and the empty ones too low, so the real gap may be much wider than r²SCAN's.", "The ground state's band edges weren't searched for again with spin–orbit coupling, so its gap with that may be too wide. The ground state's two gaps alone don't show whether spin–orbit coupling has inverted the bands.", "r²SCAN+rVV10 can choose the wrong magnetic order, or give one to a crystal that really has none."], "caution": "The crystal's structure or ground state is in some doubt; see the notes after the results.", "structure": {"cell": {"a": 7.114, "b": 12.322, "c": 7.361, "beta": 108.45}, "sites": [["Na", "4g", 0, 0.1661, 0], ["Pa", "4h", 0, 0.3364, 0.5], ["U", "2c", 0, 0, 0.5], ["Se", "4i", 0.2574, 0, 0.2575], ["Se", "8j", 0.2465, 0.1702, 0.7368]], "relaxed_in": "r²SCAN+rVV10", "starting_structure": "a calculated one from the Alexandria database"}, "values": {"band_gap_eV": 0.0}, "ground_state": {"method": "r²SCAN+rVV10", "program": "dft", "energy_above_hull_meV_per_atom": 68, "band_gap_eV": 0.08, "band_gap_with_spin_orbit_eV": 0.1, "magnetic_order": "antiferromagnetic", "kind_of_order_is_decided_in_this_method": false}, "notes_on_the_results": {"notes": ["The valence and conduction bands overlap, by at least 0.57 eV.", "The remaining notes are on the crystal's structure and ground state.", "The magnetic order is undecided, since the lowest states are too close to rank with confidence."]}, "run_times": {"this_property": ["HSE06 single point with band energies, 2 runs (22 atoms, 12 k-points, bands at 8 k-points, spin-polarised): 23 to 50 min each on 32 vCPUs (Intel Xeon).", "PBEsol+U single point, 3 runs (22 atoms, 4 k-points, spin-polarised): 30 s to 11 min each on 4 vCPUs (Intel Xeon), summing to 12 min.", "PBEsol+U search for the lowest filling of the orbitals (22 atoms, 4 k-points, spin-polarised, light settings): 95 s on 4 vCPUs (Intel Xeon).", "HSE06 single point with band energies, with its SCF unconverged, 4 runs (22 atoms, 12 k-points, bands at 8 k-points, spin-polarised): 4.3 to 9.0 min each on 32 vCPUs (Intel Xeon), summing to 24 min.", "Together these used 53 vCPU-hours."]}}